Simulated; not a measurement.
{"formula": "Co3ZnAl2", "space_group": "P4/mmm", "property": "Bader charges", "method": {"name": "r²SCAN, with Bader's analysis of the density", "program": "our DFT code", "known_error": "In our tests on over 100 crystals, our DFT code's and VASP's mean charges of an element differed by 0.01 e in the median, and by about 0.3 e at most, in perchlorates, where our DFT code's match a calculation with all the electrons."}, "notes": ["Sites are numbered by element in the order of the structure's list, and are given only where an element's atoms differ by 0.05 e or more.", "A Bader charge is not an oxidation state: in a salt it's usually smaller, and in an alloy it also counts how the atoms share the space.", "Our own script averages the atoms' charges, and gives any maximum of the density on a bond between two like atoms of a non-metal or metalloid to those atoms.", "Electrons between the atoms, as in an electride, count as an atom's unless the density has a maximum there.", "The remaining notes are on the crystal's structure and ground state.", "r²SCAN puts the magnetic metals Cr, Fe and Co too low in energy beside many of their compounds, so one that has been made can seem unstable, most of all where that element is among its competing phases."], "caution": "The crystal's structure or ground state is in some doubt; see the notes after the results.", "values": {"mean_charges_e": {"Co": -1.4, "Zn": 0.15, "Al": 2.03}, "charges_of_unlike_sites_e": {"Co1": -1.93, "Co2": -1.13}, "mean_basin_volumes_Å3": {"Co": 15.8, "Zn": 11.1, "Al": 5.0}}, "structure": {"cell": {"a": 2.825, "c": 8.576}, "sites": [["Co", "1a", 0, 0, 0], ["Co", "2g", 0, 0, 0.3296], ["Zn", "1d", 0.5, 0.5, 0.5], ["Al", "2h", 0.5, 0.5, 0.1674]], "relaxed_in": "r²SCAN", "starting_structure": "a calculated one from the Alexandria database"}, "ground_state": {"method": "r²SCAN", "program": "our DFT code", "energy_above_hull_meV_per_atom": 55, "magnetic_order": "antiferromagnetic"}, "notes_on_the_results": {"notes": ["The remaining notes are on the crystal's structure and ground state.", "DFT often gives a metal weak moments that the real one lacks, so this one's may not be real."]}, "run_times": {"this_property": ["Our DFT code, r²SCAN single point with Bader charges (12 atoms, 675 k-points, spin-polarised): 34 s on 16 vCPUs (AMD EPYC)."]}}